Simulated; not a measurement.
{"formula": "C17H12Cl2N2O2S2", "space_group": "P-1", "property": "electric field gradients and quadrupole couplings", "method": {"name": "r²SCAN+rVV10", "program": "dft", "known_error": "In our tests on 74 crystals, 83 quadrupole couplings of various elements lay typically 10% from the measured ones, and within 25% four times in five, though small ones can be far off."}, "notes": ["The gradients are for atoms at rest. Vzz is the tensor's principal value of largest size. A coupling is the size of eQVzz/h, for the isotope's tabulated quadrupole moment Q (Stone, IAEA, INDC(NDS)-0833, 2021). A site's number counts its element's sites in the structure's order.", "Our tests had no ²H, and no ¹⁴N in a molecule. Where water or a CH₃, NH₃ or NH₄ group turns, a measured coupling is an average, and can be far smaller.", "The remaining notes are on the crystal's structure and ground state.", "In a crystal of molecules, the gap in r²SCAN+rVV10 was typically 35 to 45% narrower than by G₀W₀ in our tests."], "caution": "Some of these results are doubtful; see the notes after them.", "values": {"sites": {"C1": {"Vzz_1e21_V_per_m2": 3.08, "asymmetry": 0.06}, "C2": {"Vzz_1e21_V_per_m2": -3.59, "asymmetry": 0.61}, "C3": {"Vzz_1e21_V_per_m2": 2.85, "asymmetry": 0.25}, "C4": {"Vzz_1e21_V_per_m2": 2.85, "asymmetry": 0.18}, "C5": {"Vzz_1e21_V_per_m2": 2.68, "asymmetry": 0.32}, "C6": {"Vzz_1e21_V_per_m2": 2.9, "asymmetry": 0.48}, "C7": {"Vzz_1e21_V_per_m2": 2.23, "asymmetry": 0.64}, "C8": {"Vzz_1e21_V_per_m2": 2.78, "asymmetry": 0.46}, "C9": {"Vzz_1e21_V_per_m2": 3.38, "asymmetry": 0.16}, "C10": {"Vzz_1e21_V_per_m2": -3.81, "asymmetry": 0.65}, "C11": {"Vzz_1e21_V_per_m2": 3.18, "asymmetry": 0.08}, "C12": {"Vzz_1e21_V_per_m2": 1.91, "asymmetry": 0.96}, "C13": {"Vzz_1e21_V_per_m2": -3.24, "asymmetry": 0.71}, "C14": {"Vzz_1e21_V_per_m2": -2.2, "asymmetry": 0.51}, "C15": {"Vzz_1e21_V_per_m2": 3.06, "asymmetry": 0.23}, "C16": {"Vzz_1e21_V_per_m2": 2.92, "asymmetry": 0.25}, "C17": {"Vzz_1e21_V_per_m2": -3.5, "asymmetry": 0.61}, "H1": {"Vzz_1e21_V_per_m2": 2.93, "asymmetry": 0.06, "isotope": "2H", "quadrupole_coupling_size_MHz": 0.203, "highest_NQR_line_MHz": 0.155}, "H2": {"Vzz_1e21_V_per_m2": 2.71, "asymmetry": 0.03, "isotope": "2H", "quadrupole_coupling_size_MHz": 0.187, "highest_NQR_line_MHz": 0.142}, "H3": {"Vzz_1e21_V_per_m2": 2.72, "asymmetry": 0.03, "isotope": "2H", "quadrupole_coupling_size_MHz": 0.188, "highest_NQR_line_MHz": 0.142}, "H4": {"Vzz_1e21_V_per_m2": 2.87, "asymmetry": 0.07, "isotope": "2H", "quadrupole_coupling_size_MHz": 0.198, "highest_NQR_line_MHz": 0.152}, "H5": {"Vzz_1e21_V_per_m2": 2.93, "asymmetry": 0.07, "isotope": "2H", "quadrupole_coupling_size_MHz": 0.203, "highest_NQR_line_MHz": 0.155}, "H6": {"Vzz_1e21_V_per_m2": 2.85, "asymmetry": 0.05, "isotope": "2H", "quadrupole_coupling_size_MHz": 0.197, "highest_NQR_line_MHz": 0.15}, "H7": {"Vzz_1e21_V_per_m2": 2.83, "asymmetry": 0.05, "isotope": "2H", "quadrupole_coupling_size_MHz": 0.195, "highest_NQR_line_MHz": 0.149}, "H8": {"Vzz_1e21_V_per_m2": 2.7, "asymmetry": 0.03, "isotope": "2H", "quadrupole_coupling_size_MHz": 0.187, "highest_NQR_line_MHz": 0.142}, "H9": {"Vzz_1e21_V_per_m2": 2.68, "asymmetry": 0.03, "isotope": "2H", "quadrupole_coupling_size_MHz": 0.185, "highest_NQR_line_MHz": 0.14}, "H10": {"Vzz_1e21_V_per_m2": 2.83, "asymmetry": 0.05, "isotope": "2H", "quadrupole_coupling_size_MHz": 0.196, "highest_NQR_line_MHz": 0.149}, "H11": {"Vzz_1e21_V_per_m2": 2.85, "asymmetry": 0.06, "isotope": "2H", "quadrupole_coupling_size_MHz": 0.197, "highest_NQR_line_MHz": 0.151}, "H12": {"Vzz_1e21_V_per_m2": 2.76, "asymmetry": 0.06, "isotope": "2H", "quadrupole_coupling_size_MHz": 0.191, "highest_NQR_line_MHz": 0.146}, "O1": {"Vzz_1e21_V_per_m2": -14.7, "asymmetry": 0.02, "isotope": "17O", "quadrupole_coupling_size_MHz": 9.08, "highest_NQR_line_MHz": 2.72}, "O2": {"Vzz_1e21_V_per_m2": 16.1, "asymmetry": 0.57, "isotope": "17O", "quadrupole_coupling_size_MHz": 9.98, "highest_NQR_line_MHz": 2.83}, "N1": {"Vzz_1e21_V_per_m2": -9.26, "asymmetry": 0.28, "isotope": "14N", "quadrupole_coupling_size_MHz": 4.58, "highest_NQR_line_MHz": 3.75}, "N2": {"Vzz_1e21_V_per_m2": -7.89, "asymmetry": 0.88, "isotope": "14N", "quadrupole_coupling_size_MHz": 3.9, "highest_NQR_line_MHz": 3.78}, "S1": {"Vzz_1e21_V_per_m2": -21.7, "asymmetry": 0.81, "isotope": "33S", "quadrupole_coupling_size_MHz": 36.4, "highest_NQR_line_MHz": 20.1}, "S2": {"Vzz_1e21_V_per_m2": -21.0, "asymmetry": 0.83, "isotope": "33S", "quadrupole_coupling_size_MHz": 35.2, "highest_NQR_line_MHz": 19.5}, "Cl1": {"Vzz_1e21_V_per_m2": 35.5, "asymmetry": 0.14, "Vzz_axis": "towards a neighbouring C", "isotope": "35Cl", "quadrupole_coupling_size_MHz": 70.1, "highest_NQR_line_MHz": 35.2}, "Cl2": {"Vzz_1e21_V_per_m2": 35.4, "asymmetry": 0.09, "Vzz_axis": "towards a neighbouring C", "isotope": "35Cl", "quadrupole_coupling_size_MHz": 69.9, "highest_NQR_line_MHz": 35.0}}}, "structure": {"cell": {"a": 8.907, "b": 9.792, "c": 10.924, "alpha": 103.48, "beta": 111.48, "gamma": 99.26}, "sites": [["C", "2i", 0.0169, 0.2223, 0.1054], ["C", "2i", 0.0253, 0.6034, 0.7257], ["C", "2i", 0.0635, 0.3633, 0.195], ["C", "2i", 0.1153, 0.8834, 0.9052], ["C", "2i", 0.1561, 0.7071, 0.7323], ["C", "2i", 0.1773, 0.9472, 0.4213], ["C", "2i", 0.2021, 0.8493, 0.8232], ["C", "2i", 0.2209, 0.1087, 0.4395], ["C", "2i", 0.2819, 0.4452, 0.9574], ["C", "2i", 0.3065, 0.1962, 0.8824], ["C", "2i", 0.3227, 0.5781, 0.0579], ["C", "2i", 0.3452, 0.3323, 0.9947], ["C", "2i", 0.3402, 0.9604, 0.8334], ["C", "2i", 0.3623, 0.9841, 0.2862], ["C", "2i", 0.4268, 0.5996, 0.1955], ["C", "2i", 0.4462, 0.3506, 0.133], ["C", "2i", 0.4866, 0.4852, 0.2312], ["H", "2i", 0.0827, 0.1963, 0.041], ["H", "2i", 0.0488, 0.907, 0.4075], ["H", "2i", 0.1191, 0.1378, 0.367], ["H", "2i", 0.1646, 0.4469, 0.2021], ["H", "2i", 0.1536, 0.9913, 0.9789], ["H", "2i", 0.2044, 0.4273, 0.8493], ["H", "2i", 0.2226, 0.6791, 0.669], ["H", "2i", 0.2508, 0.1734, 0.5453], ["H", "2i", 0.2643, 0.9214, 0.5075], ["H", "2i", 0.2775, 0.668, 0.0303], ["H", "2i", 0.4606, 0.7042, 0.2735], ["H", "2i", 0.4928, 0.2627, 0.1635], ["O", "2i", 0.2217, 0.1729, 0.7606], ["O", "2i", 0.3779, 0.0954, 0.931], ["N", "2i", 0.4271, 0.9344, 0.764], ["N", "2i", 0.4464, 0.9495, 0.214], ["S", "2i", 0.1894, 0.8519, 0.263], ["S", "2i", 0.4059, 0.1553, 0.4063], ["Cl", "2i", 0.0285, 0.5752, 0.381], ["Cl", "2i", 0.3836, 0.488, 0.5973]], "relaxed_in": "r²SCAN+rVV10", "starting_structure": "a measured one from the Crystallography Open Database"}, "ground_state": {"method": "r²SCAN+rVV10", "program": "dft", "energy_above_hull_meV_per_atom": 325, "magnetic_order": "none"}, "notes_on_the_results": {"notes": ["By Löwdin's projections, Cl1's p orbital along the axis of Vzz holds 1.27 electrons, and the two across it 1.93 each on average; Cl2's p orbital along the axis of Vzz holds 1.27 electrons, and the two across it 1.93 each on average. These counts move charge from anions to cations, so they compare only between sites with like neighbours, and to about 0.03 electron. In our tests such counts followed large changes of a gradient, but not always those of about 10%.", "Where the asymmetry is near 1, Vzz's sign and axis say little."]}, "run_times": {"this_property": ["r²SCAN+rVV10 single point with electric field gradients (74 atoms, 48 k-points): 68 s on 16 vCPUs (Intel Xeon).", "r²SCAN+rVV10 single point (74 atoms, 48 k-points): 88 s on 16 vCPUs (Intel Xeon).", "Together these used 42 vCPU-minutes."]}}